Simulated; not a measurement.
{"material": "NiAl on 3C-SiC(110)", "family": "contacts to silicon carbide", "design": {"semiconductor": "3C-SiC", "face": "(110)", "contact": "NiAl"}, "name": "NiAl on 3C-SiC(110)", "semiconductor": "3C-SiC", "semiconductor_face": "(110)", "contact": "NiAl", "contact_structure": "CsCl type", "contact_space_group": "Pm-3m", "spin": "none, so any magnetic order is left out", "terminating_element": null, "segregated_element": null, "method": "Periodic cells of alternating semiconductor and contact, each with two interfaces and its own orientation of the contact, which takes the strain. The learned potential PET-MAD chose each cell's endings and arrangement. Our DFT code then relaxed all but the semiconductor's middle in r²SCAN (PAW, 480 eV). A barrier joins r²SCAN's Fermi level to the bulk's HSE06 band edges through the electrostatic potential in that middle, with spin–orbit coupling in the valence edge. It and the interface energy are means of the cell's two interfaces. The interface energy is against the bulk semiconductor and the strained contact, whose strain energy is the learned potential's, at the chemical potentials given, which are in the middle of any range that is left free, and against the pure element for any added atoms. That with no reservoir has each cell at the potentials that favour it least, of those that the two crystals allow. A relaxation has settled once its forces are under 0.12 eV/Å and the next step promises under 0.03 eV, or once they are under 0.35 eV/Å and two steps have gained under 0.03 eV.", "check_against_measurements": {"summary": "This method failed its comparison with measurements on such contacts. Against 8 published barriers of cleanly laid or reacted contacts on bare 6H-SiC, it was 0.39 eV off (root mean square), and 0.18 eV too high on average. Seven more, on oxygen-covered 3C-SiC, were 0.71 eV too low. Over all 15, the difference between two contacts was 0.51 eV off, which is worse than the 0.41 eV of predicting none, and had the right sign in only 12 of 23 pairs that differ by 0.2 eV or more. Most compounds, and interface energies, are unchecked. The calculated gaps are 0.11 to 0.14 eV under the measured ones in Hara's thesis (Kyoto University). So these values are this method's, and aren't known to be a real contact's.", "properties": {}}, "notes": ["with one cell, the barrier is that of the arrangement found, and another search could give a different one", "every interface is clean and at 0 K; the search lets the outer 3 to 4 Å of each crystal mix, which for a reactive metal can take up most or all of the contact, as that may be only 11 Å thick", "the search is short and can miss the lowest arrangement, and the barriers have no image lowering or band bending", "the k-mesh is shifted to leave out the zone's centre, so states at a band's very edge aren't sampled; a negative barrier means that the Fermi level lies in the band, and its size is rough", "VASP supplied the band edges' small steps from the k-mesh to the true extrema, and the spin–orbit shift"], "electron_barrier_eV": 0.71, "hole_barrier_eV": 1.51, "hse06_band_gap_eV": 2.22, "interface_energy_J_per_m2": 2.64, "interface_energy_with_no_reservoir_J_per_m2": 2.84, "values_are": "means over the cells", "cells_without_a_result": 0, "barrier_standard_error_eV": 0.27, "barrier_standard_error_is": "from the 0.27 eV by which such a contact's cells usually scatter", "chemical_potentials_against_the_elements_eV": {"Si": -0.36, "C": -0.36, "Ni": -0.68, "Al": -0.68}, "cells": [{"contact_face": "(210)", "contact_strains_percent": [1.4, -3.8], "area_angstrom2": 53.6, "formula": "C51Al29Ni30Si53", "electron_barrier_eV": 0.71, "hole_barrier_eV": 1.51, "interface_energy_J_per_m2": 2.64, "k_mesh": [4, 4, 1], "largest_force_eV_per_angstrom": 0.114, "relaxation_settled": true, "thickest_mixed_layer_angstrom": 0.7, "contact_atoms": 59, "contact_atoms_over_3.6_angstrom_from_the_semiconductors": 37, "structure_from_the_learned_potential": {"lattice_angstrom": [[6.157, 0.0, 0.0], [0.0, 8.707, 0.0], [1.744, -1.195, 33.645]], "species": ["Ni", "Ni", "Ni", "Al", "Al", "Al", "Ni", "Ni", "Ni", "Al", "Al", "Ni", "Al", "Al", "Ni", "Al", "Ni", "C", "C", "Si", "C", "Si", "Si", "Si", "C", "Si", "Si", "C", "Si", "C", "C", "C", "Si", "C", "C", "C", "Si", "Si", "Si", "C", "Si", "Si", "C", "Si", "C", "Si", "C", "Si", "C", "Si", "C", "Si", "C", "Si", "C", "Si", "C", "Si", "C", "Si", "C", "Si", "C", "Si", "C", "Si", "C", "Si", "C", "Si", "C", "Si", "C", "Si", "C", "Si", "C", "Si", "C", "Si", "C", "Si", "C", "Si", "C", "Si", "C", "Si", "C", "Si", "C", "Si", "C", "Si", "C", "Si", "C", "Si", "C", "Si", "C", "Si", "C", "Si", "C", "Si", "C", "C", "Si", "C", "C", "Si", "Si", "Si", "C", "Si", "C", "C", "Si", "Si", "Ni", "Si", "Ni", "Ni", "Al", "Al", "Al", "Ni", "Ni", "Ni", "Al", "Al", "Al", "Ni", "Ni", "Ni", "Al", "Al", "Al", "Ni", "Ni", "Ni", "Al", "Al", "Al", "Ni", "Ni", "Ni", "Al", "Al", "Al", "Ni", "Ni", "Ni", "Al", "Al", "Al", "Ni", "Ni", "Ni", "Al", "Al", "Al"], "cartesian_positions_angstrom": [[4.798, 6.935, -14.596], [4.813, 3.927, -14.498], [4.815, 1.058, -14.468], [0.515, 5.406, -14.018], [0.546, 2.521, -13.98], [0.503, 8.35, -13.75], [2.427, 6.868, -13.541], [2.509, 1.193, -13.388], [2.57, 3.844, -12.885], [4.226, 5.441, -12.612], [4.052, 8.243, -12.514], [-0.034, 3.966, -12.218], [4.406, 2.278, -11.984], [1.626, 5.879, -11.674], [1.608, 8.351, -11.605], [1.433, 2.272, -11.524], [5.608, 6.802, -11.376], [4.585, 1.137, -10.123], [4.652, 5.488, -10.051], [6.066, -0.032, -10.03], [1.488, 1.036, -9.998], [0.012, 4.373, -9.976], [3.103, 4.418, -10.001], [3.088, 0.042, -9.953], [1.561, 5.399, -9.82], [4.622, 2.162, -8.53], [4.62, 6.537, -8.484], [3.089, 3.237, -8.513], [1.532, 2.152, -8.486], [6.155, 3.231, -8.477], [3.091, 7.629, -8.457], [6.143, 7.628, -8.449], [1.541, 6.561, -8.427], [4.619, 1.096, -6.95], [4.614, 5.433, -6.944], [1.544, 1.091, -6.929], [0.0, 4.346, -6.934], [3.074, 4.351, -6.944], [6.153, 0.009, -6.924], [1.537, 5.445, -6.907], [3.087, 0.011, -6.918], [4.618, 6.526, -5.395], [3.078, 3.265, -5.397], [4.618, 2.178, -5.399], [3.081, 7.619, -5.387], [1.539, 6.531, -5.379], [6.156, 3.264, -5.39], [1.54, 2.179, -5.389], [6.155, 7.62, -5.387], [0.0, 0.0, -3.848], [4.618, 5.442, -3.848], [0.0, 4.354, -3.848], [4.618, 1.088, -3.848], [3.079, 0.0, -3.848], [1.539, 5.442, -3.848], [3.079, 4.354, -3.848], [1.539, 1.088, -3.848], [1.539, 2.177, -2.309], [0.0, 7.619, -2.309], [1.539, 6.531, -2.309], [0.0, 3.265, -2.309], [4.618, 2.177, -2.309], [3.079, 7.619, -2.309], [4.618, 6.531, -2.309], [3.079, 3.265, -2.309], [3.079, 4.354, -0.77], [1.539, 1.088, -0.77], [3.079, 0.0, -0.77], [1.539, 5.442, -0.77], [6.157, 4.354, -0.77], [4.618, 1.088, -0.77], [6.157, 0.0, -0.77], [4.618, 5.442, -0.77], [4.618, 6.531, 0.77], [3.079, 3.265, 0.77], [4.618, 2.177, 0.77], [3.079, 7.619, 0.77], [1.539, 6.531, 0.77], [0.0, 3.265, 0.77], [1.539, 2.177, 0.77], [0.0, 7.619, 0.77], [0.0, 0.0, 2.309], [4.618, 5.442, 2.309], [0.0, 4.354, 2.309], [4.618, 1.088, 2.309], [3.079, 0.0, 2.309], [1.539, 5.442, 2.309], [3.079, 4.354, 2.309], [1.539, 1.088, 2.309], [1.539, 2.177, 3.848], [0.0, 7.619, 3.848], [1.539, 6.531, 3.848], [0.0, 3.265, 3.848], [4.618, 2.177, 3.848], [3.079, 7.619, 3.848], [4.618, 6.531, 3.848], [3.079, 3.265, 3.848], [3.076, 4.338, 5.416], [1.531, 1.101, 5.4], [3.071, 0.018, 5.381], [1.549, 5.44, 5.419], [0.007, 4.356, 5.388], [4.623, 1.089, 5.382], [0.003, 0.004, 5.367], [4.613, 5.425, 5.368], [4.583, 6.53, 6.872], [6.138, 7.579, 6.871], [0.0, 3.275, 6.926], [4.638, 2.168, 6.931], [3.083, 7.652, 6.914], [3.083, 3.217, 6.953], [1.532, 2.17, 6.981], [1.546, 6.515, 7.009], [0.008, 0.009, 8.312], [4.521, 5.48, 8.391], [3.109, 0.079, 8.459], [4.659, 1.142, 8.478], [1.523, 1.032, 8.487], [6.01, 4.359, 8.476], [3.289, 4.041, 8.659], [1.648, 5.571, 9.117], [3.688, 6.583, 9.69], [4.845, 2.654, 9.904], [4.841, 8.568, 10.109], [0.939, 1.41, 10.426], [0.683, 7.146, 10.617], [0.792, 4.18, 10.758], [2.672, 2.833, 11.363], [2.628, 8.567, 11.403], [2.57, 5.737, 11.452], [4.504, 4.28, 11.867], [4.477, 1.355, 11.973], [4.521, 7.122, 12.06], [0.232, 8.639, 12.487], [0.22, 2.746, 12.543], [0.219, 5.679, 12.672], [2.083, 1.344, 13.238], [2.083, 4.208, 13.292], [2.062, 7.18, 13.307], [3.946, 5.666, 13.898], [3.953, 8.611, 13.938], [3.962, 2.79, 13.903], [5.814, 4.219, 14.546], [5.811, 7.16, 14.544], [5.828, 1.332, 14.518], [1.507, 5.696, 15.205], [1.523, 8.602, 15.23], [1.516, 2.766, 15.215], [3.38, 4.25, 15.837], [3.379, 7.136, 15.85], [3.385, 1.329, 15.834], [5.249, 5.69, 16.474], [5.248, 8.601, 16.447], [5.25, 2.776, 16.476], [0.942, 4.235, 17.147], [0.959, 7.16, 17.156], [0.938, 1.317, 17.164], [2.809, 5.698, 17.814], [2.812, 8.596, 17.812], [2.798, 2.772, 17.673], [4.698, 4.159, 18.409], [4.693, 7.191, 18.366], [4.694, 1.382, 18.424]]}, "structure_relaxed_in_r2scan": {"lattice_angstrom": [[6.157, 0.0, 0.0], [0.0, 8.707, 0.0], [1.718, -1.188, 33.583]], "species": ["Ni", "Ni", "Ni", "Al", "Al", "Al", "Ni", "Ni", "Ni", "Al", "Al", "Ni", "Al", "Al", "Ni", "Al", "Ni", "C", "C", "Si", "C", "Si", "Si", "Si", "C", "Si", "Si", "C", "Si", "C", "C", "C", "Si", "C", "C", "C", "Si", "Si", "Si", "C", "Si", "Si", "C", "Si", "C", "Si", "C", "Si", "C", "Si", "C", "Si", "C", "Si", "C", "Si", "C", "Si", "C", "Si", "C", "Si", "C", "Si", "C", "Si", "C", "Si", "C", "Si", "C", "Si", "C", "Si", "C", "Si", "C", "Si", "C", "Si", "C", "Si", "C", "Si", "C", "Si", "C", "Si", "C", "Si", "C", "Si", "C", "Si", "C", "Si", "C", "Si", "C", "Si", "C", "Si", "C", "Si", "C", "Si", "C", "C", "Si", "C", "C", "Si", "Si", "Si", "C", "Si", "C", "C", "Si", "Si", "Ni", "Si", "Ni", "Ni", "Al", "Al", "Al", "Ni", "Ni", "Ni", "Al", "Al", "Al", "Ni", "Ni", "Ni", "Al", "Al", "Al", "Ni", "Ni", "Ni", "Al", "Al", "Al", "Ni", "Ni", "Ni", "Al", "Al", "Al", "Ni", "Ni", "Ni", "Al", "Al", "Al", "Ni", "Ni", "Ni", "Al", "Al", "Al"], "cartesian_positions_angstrom": [[4.78, 6.95, -14.543], [4.807, 3.913, -14.478], [4.786, 1.07, -14.441], [0.477, 5.438, -13.98], [0.525, 2.508, -13.955], [0.473, 8.353, -13.729], [2.388, 6.89, -13.495], [2.48, 1.2, -13.378], [2.56, 3.824, -12.908], [4.19, 5.426, -12.618], [4.017, 8.263, -12.516], [-0.054, 3.972, -12.206], [4.383, 2.291, -11.973], [1.606, 5.851, -11.655], [1.604, 8.358, -11.59], [1.416, 2.292, -11.509], [5.61, 6.821, -11.487], [4.583, 1.134, -10.115], [4.687, 5.495, -10.052], [6.051, -0.056, -10.039], [1.476, 1.029, -10.011], [0.039, 4.372, -9.99], [3.142, 4.422, -9.996], [3.084, 0.054, -9.944], [1.593, 5.381, -9.808], [4.628, 2.159, -8.519], [4.628, 6.54, -8.486], [3.097, 3.23, -8.51], [1.531, 2.148, -8.488], [6.159, 3.233, -8.48], [3.094, 7.63, -8.461], [6.148, 7.626, -8.443], [1.546, 6.559, -8.428], [4.624, 1.093, -6.944], [4.617, 5.432, -6.947], [1.548, 1.09, -6.929], [0.003, 4.346, -6.938], [3.076, 4.35, -6.946], [6.159, 0.006, -6.921], [1.539, 5.446, -6.907], [3.091, 0.009, -6.921], [4.619, 6.525, -5.396], [3.081, 3.265, -5.398], [4.62, 2.177, -5.398], [3.081, 7.618, -5.389], [1.54, 6.528, -5.379], [6.159, 3.265, -5.392], [1.542, 2.178, -5.39], [6.158, 7.619, -5.385], [0.0, 0.0, -3.848], [4.618, 5.442, -3.848], [0.0, 4.354, -3.848], [4.618, 1.088, -3.848], [3.079, 0.0, -3.848], [1.539, 5.442, -3.848], [3.079, 4.354, -3.848], [1.539, 1.088, -3.848], [1.539, 2.177, -2.309], [0.0, 7.619, -2.309], [1.539, 6.531, -2.309], [0.0, 3.265, -2.309], [4.618, 2.177, -2.309], [3.079, 7.619, -2.309], [4.618, 6.531, -2.309], [3.079, 3.265, -2.309], [3.079, 4.354, -0.77], [1.539, 1.088, -0.77], [3.079, 0.0, -0.77], [1.539, 5.442, -0.77], [6.157, 4.354, -0.77], [4.618, 1.088, -0.77], [6.157, 0.0, -0.77], [4.618, 5.442, -0.77], [4.618, 6.531, 0.77], [3.079, 3.265, 0.77], [4.618, 2.177, 0.77], [3.079, 7.619, 0.77], [1.539, 6.531, 0.77], [0.0, 3.265, 0.77], [1.539, 2.177, 0.77], [0.0, 7.619, 0.77], [0.0, 0.0, 2.309], [4.618, 5.442, 2.309], [0.0, 4.354, 2.309], [4.618, 1.088, 2.309], [3.079, 0.0, 2.309], [1.539, 5.442, 2.309], [3.079, 4.354, 2.309], [1.539, 1.088, 2.309], [1.539, 2.177, 3.848], [0.0, 7.619, 3.848], [1.539, 6.531, 3.848], [0.0, 3.265, 3.848], [4.618, 2.177, 3.848], [3.079, 7.619, 3.848], [4.618, 6.531, 3.848], [3.079, 3.265, 3.848], [3.075, 4.331, 5.427], [1.524, 1.102, 5.402], [3.069, 0.022, 5.374], [1.549, 5.436, 5.408], [0.009, 4.354, 5.388], [4.623, 1.09, 5.384], [-0.004, -0.001, 5.366], [4.611, 5.422, 5.374], [4.562, 6.524, 6.874], [6.125, 7.568, 6.871], [-0.0, 3.28, 6.936], [4.646, 2.158, 6.94], [3.078, 7.655, 6.899], [3.09, 3.206, 6.981], [1.537, 2.164, 6.986], [1.533, 6.52, 6.97], [0.045, -0.013, 8.317], [4.444, 5.497, 8.425], [3.129, 0.061, 8.454], [4.693, 1.127, 8.487], [1.55, 1.018, 8.499], [5.98, 4.352, 8.492], [3.33, 3.931, 8.739], [1.701, 5.599, 9.068], [3.726, 6.64, 9.74], [4.927, 2.654, 9.919], [4.88, 8.578, 10.095], [0.984, 1.406, 10.434], [0.722, 7.153, 10.633], [0.775, 4.205, 10.738], [2.726, 2.948, 11.214], [2.675, 8.556, 11.401], [2.592, 5.744, 11.442], [4.547, 4.294, 11.905], [4.494, 1.381, 11.965], [4.565, 7.134, 12.074], [0.268, 8.665, 12.465], [0.257, 2.743, 12.511], [0.258, 5.689, 12.648], [2.106, 1.369, 13.204], [2.097, 4.21, 13.267], [2.076, 7.193, 13.307], [3.951, 5.669, 13.88], [3.966, 8.637, 13.912], [3.965, 2.803, 13.877], [5.813, 4.228, 14.524], [5.819, 7.174, 14.537], [5.829, 1.347, 14.503], [1.493, 5.695, 15.199], [1.522, 8.628, 15.21], [1.506, 2.786, 15.177], [3.371, 4.252, 15.825], [3.362, 7.15, 15.819], [3.373, 1.352, 15.817], [5.227, 5.709, 16.464], [5.223, 8.61, 16.444], [5.24, 2.793, 16.474], [0.916, 4.249, 17.122], [0.936, 7.171, 17.128], [0.919, 1.329, 17.12], [2.782, 5.71, 17.778], [2.775, 8.602, 17.782], [2.753, 2.794, 17.68], [4.659, 4.179, 18.396], [4.645, 7.196, 18.339], [4.652, 1.397, 18.387]]}}], "notes_on_the_results": {"notes": ["the search could add or remove atoms at the chemical potentials given, as if from a reservoir, and the interface energy includes what that gained; had the two crystals been their only source, with pure elements left over, the same cells would give 2.84 J/m², or less if those elements reacted in turn"]}, "run_times": ["structure search with the learned potential PET-MAD, 2 runs (123 to 163 atoms): 508 to 962 s each on 16 vCPUs (AMD EPYC).", "r²SCAN relaxation in our DFT code (163 atoms): 114 s on 16 vCPUs (Intel Xeon).", "r²SCAN single point in our DFT code (163 atoms): 585 s on 16 vCPUs (AMD EPYC)."]}